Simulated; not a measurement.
{"formula": "La2Pd6Si3", "space_group": "P-62m", "property": "Bader charges", "method": {"name": "r²SCAN, with Bader's analysis of the density", "program": "our DFT code", "known_error": "In our tests on over 100 crystals, our DFT code's and VASP's mean charges of an element differed by 0.01 e in the median, and by about 0.3 e at most, in perchlorates, where our DFT code's match a calculation with all the electrons."}, "notes": ["Sites are numbered by element in the order of the structure's list, and are given only where an element's atoms differ by 0.05 e or more.", "A Bader charge is not an oxidation state: in a salt it's usually smaller, and in an alloy it also counts how the atoms share the space.", "Our own script averages the atoms' charges, and gives any maximum of the density on a bond between two like atoms of a non-metal or metalloid to those atoms.", "Electrons between the atoms, as in an electride, count as an atom's unless the density has a maximum there."], "values": {"mean_charges_e": {"La": 1.63, "Pd": -0.68, "Si": 0.26}, "charges_of_unlike_sites_e": {"Pd1": -0.6, "Pd2": -0.75}, "mean_basin_volumes_Å3": {"La": 20.4, "Pd": 20.0, "Si": 14.9}}, "structure": {"cell": {"a": 7.373, "c": 4.371}, "sites": [["La", "2c", "1/3", "2/3", 0], ["Pd", "3f", 0.2112, 0, 0], ["Pd", "3g", 0.6897, 0, 0.5], ["Si", "3g", 0.357, 0, 0.5]], "relaxed_in": "r²SCAN", "starting_structure": "a calculated one from the Alexandria database"}, "ground_state": {"method": "r²SCAN", "program": "our DFT code", "energy_above_hull_meV_per_atom": 57, "magnetic_order": "none"}, "run_times": {"this_property": ["Our DFT code, r²SCAN single point with Bader charges (11 atoms, 539 k-points): 48 s on 4 vCPUs (AMD EPYC)."]}}